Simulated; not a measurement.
{"formula": "Rb2CuCr4O14·2H2O", "space_group": "P-1", "property": "electric field gradients and quadrupole couplings", "method": {"name": "r²SCAN+U (U = 3 eV on Cu and 1 eV on Cr)", "program": "dft", "known_error": "In our tests on 74 crystals, none a known magnet or with a U, 83 quadrupole couplings lay typically 10% from the measured ones, but small ones can be far off, and in four salts with nearly degenerate d orbitals Fe's Mössbauer splittings were mostly 1.6 to 3 times too large."}, "notes": ["The gradients are for atoms at rest. Vzz is the tensor's principal value of largest size. A coupling is the size of eQVzz/h, for the isotope's tabulated quadrupole moment Q (Stone, IAEA, INDC(NDS)-0833, 2021). A site's number counts its element's sites in the structure's order.", "The gradients are those of the magnetic state, whose order, uneven filling of the orbitals or slight distortion can give a site a gradient or an asymmetry that the structure's symmetry forbids. Where it makes a site's atoms differ, the largest is given. An NQR line leaves out the hyperfine field of that order, which would split it.", "Our tests had no ²H. Where water or a CH₃, NH₃ or NH₄ group turns, a measured coupling is an average, and can be far smaller.", "The remaining notes are on the crystal's structure and ground state.", "In our tests on ten oxides and oxychlorides of divalent Cu, the gap in r²SCAN with a U missed measured ones by 0.4 eV on average, and was from 1.0 too narrow to 0.4 too wide.", "r²SCAN+U can choose the wrong magnetic order, or give one to a crystal that really has none."], "caution": "Some of these results are doubtful; see the notes after them.", "values": {"sites": {"Rb": {"Vzz_1e21_V_per_m2": -2.16, "asymmetry": 0.93, "isotope": "87Rb", "quadrupole_coupling_size_MHz": 6.97, "highest_NQR_line_MHz": 3.96}, "Cu": {"Vzz_1e21_V_per_m2": -19.2, "asymmetry": 0.36, "Vzz_axis": "at 87° to its shortest bond (to O)", "isotope": "63Cu", "quadrupole_coupling_size_MHz": 102, "highest_NQR_line_MHz": 52.2}, "Cr1": {"Vzz_1e21_V_per_m2": 4.19, "asymmetry": 0.01, "isotope": "53Cr", "quadrupole_coupling_size_MHz": 15.2, "highest_NQR_line_MHz": 7.61}, "Cr2": {"Vzz_1e21_V_per_m2": 3.05, "asymmetry": 0.41, "isotope": "53Cr", "quadrupole_coupling_size_MHz": 11.1, "highest_NQR_line_MHz": 5.68}, "O1": {"Vzz_1e21_V_per_m2": -5.1, "asymmetry": 0.91, "isotope": "17O", "quadrupole_coupling_size_MHz": 3.16, "highest_NQR_line_MHz": 0.847}, "O2": {"Vzz_1e21_V_per_m2": -3.58, "asymmetry": 0.81, "isotope": "17O", "quadrupole_coupling_size_MHz": 2.22, "highest_NQR_line_MHz": 0.604}, "O3": {"Vzz_1e21_V_per_m2": -4.77, "asymmetry": 0.64, "isotope": "17O", "quadrupole_coupling_size_MHz": 2.95, "highest_NQR_line_MHz": 0.829}, "O4": {"Vzz_1e21_V_per_m2": -13.2, "asymmetry": 0.58, "isotope": "17O", "quadrupole_coupling_size_MHz": 8.18, "highest_NQR_line_MHz": 2.32}, "O5": {"Vzz_1e21_V_per_m2": 5.33, "asymmetry": 0.8, "isotope": "17O", "quadrupole_coupling_size_MHz": 3.3, "highest_NQR_line_MHz": 0.901}, "O6": {"Vzz_1e21_V_per_m2": -5.33, "asymmetry": 0.74, "isotope": "17O", "quadrupole_coupling_size_MHz": 3.3, "highest_NQR_line_MHz": 0.911}, "O7": {"Vzz_1e21_V_per_m2": -4.25, "asymmetry": 0.47, "isotope": "17O", "quadrupole_coupling_size_MHz": 2.63, "highest_NQR_line_MHz": 0.759}, "O8": {"Vzz_1e21_V_per_m2": 5.63, "asymmetry": 0.51, "isotope": "17O", "quadrupole_coupling_size_MHz": 3.48, "highest_NQR_line_MHz": 0.999}, "H1": {"Vzz_1e21_V_per_m2": 3.48, "asymmetry": 0.12, "isotope": "2H", "quadrupole_coupling_size_MHz": 0.24, "highest_NQR_line_MHz": 0.188}, "H2": {"Vzz_1e21_V_per_m2": 3.25, "asymmetry": 0.14, "isotope": "2H", "quadrupole_coupling_size_MHz": 0.225, "highest_NQR_line_MHz": 0.176}}}, "structure": {"cell": {"a": 7.734, "b": 7.742, "c": 7.477, "alpha": 92.31, "beta": 89.76, "gamma": 121.58}, "sites": [["Rb", "2i", 0.2102, 0.72, 0.6767], ["Cu", "1a", 0, 0, 0], ["Cr", "2i", 0.3138, 0.5671, 0.1615], ["Cr", "2i", 0.2722, 0.2254, 0.6251], ["O", "2i", 0.151, 0.3428, 0.0823], ["O", "2i", 0.1315, 0.2982, 0.5465], ["O", "2i", 0.2059, 0.6416, 0.3001], ["O", "2i", 0.2227, 1.0005, 0.1188], ["O", "2i", 0.1562, 0.0596, 0.7801], ["O", "2i", 0.4136, 0.7252, 1.0035], ["O", "2i", 0.3381, 0.1207, 0.471], ["O", "2i", 0.5121, 0.5627, 0.2773], ["H", "2i", 0.2371, 0.0286, 0.2486], ["H", "2i", 0.3542, 0.1011, 0.0689]], "relaxed_in": "r²SCAN+U (U = 3 eV on Cu and 1 eV on Cr)", "starting_structure": "a measured one from the Crystallography Open Database"}, "ground_state": {"method": "r²SCAN+U", "program": "dft", "energy_above_hull_meV_per_atom": 6, "magnetic_order": "ferromagnetic", "kind_of_order_is_decided_in_this_method": false}, "notes_on_the_results": {"notes": ["By Löwdin's projections, Cu's d orbitals hold 9.18 electrons, and dxy + dx²−y² − (dxz + dyz)/2 − dz² is −0.68, with z along the axis of Vzz. These counts move charge from anions to cations, so they compare only between sites with like neighbours, and to about 0.03 electron. A positive imbalance makes Vzz more positive, but uneven p orbitals, which aren't counted, often outweigh it.", "Where the asymmetry is near 1, Vzz's sign and axis say little.", "The remaining notes are on the crystal's structure and ground state.", "The crystal's relaxation moved far from the starting structure.", "Its cell's a ends 6% longer than in the measured structure from which it began, which is beyond the usual error.", "The magnetic order is undecided, since the lowest states are too close to rank with confidence. The spins lie 7.5 Å or more apart and hardly couple, so they would be paramagnetic at all but the lowest temperatures.", "The electrons with a U may settle in several states, and this is the lowest that a search found in this cell."]}, "run_times": {"this_property": ["r²SCAN+U single point with electric field gradients (27 atoms, 120 k-points, spin-polarised): 63 s on 16 vCPUs (AMD EPYC).", "r²SCAN+U single point (27 atoms, 120 k-points, spin-polarised): 88 s on 16 vCPUs (AMD EPYC).", "Together these used 40 vCPU-minutes."]}}